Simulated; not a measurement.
{"formula": "KFeScS3", "space_group": "P2_1/m", "property": "magnetic ground state among collinear orders", "method": {"name": "r²SCAN", "program": "dft", "known_error": "On insulators without a U in our tests, it told rightly whether a magnet has a net moment or is an antiferromagnet in 124 of 135, missed measured ordered moments by 0.4 μB on average, and gave an order to 9 of 22 that really have none. Its competing phases and elements may have used any of our builds. Put on one zero, their energies agreed within 0.13 meV per atom in nine of ten, but about one magnetic run in fifty ended in another state."}, "notes": ["The moments are spins alone, and a site's is that within a sphere whose radius is about 0.4 of its atom's shortest bond.", "A label such as S1 counts that element's sites, in the structure's order.", "r²SCAN's large moments can open a gap in a chalcogenide or pnictide of Fe, Co or Ni that is really a metal, as FeSe is, though a real gap may also be over twice as wide.", "r²SCAN puts the magnetic metals Cr, Fe and Co too low in energy beside many of their compounds, so this crystal's energy above the hull may be too high."], "caution": "Some of these results are doubtful; see the notes after them.", "structure": {"cell": {"a": 8.576, "b": 3.778, "c": 9.13, "beta": 109.43}, "sites": [["K", "2e", 0.2074, 0.25, 0.2315], ["Fe", "2e", 0.0755, 0.25, 0.5951], ["Sc", "2e", 0.6632, 0.25, 0.1397], ["S", "2e", 0.1239, 0.25, 0.8557], ["S", "2e", 0.5353, 0.25, 0.847], ["S", "2e", 0.7923, 0.25, 0.4592]], "relaxed_in": "r²SCAN", "starting_structure": "a calculated one from the Open Quantum Materials Database"}, "values": {"magnetic_order": "antiferromagnetic", "kind_of_order_is_decided_in_this_method": true, "net_moment_μB_per_formula_unit": 0.0, "site_moments_μB": {"Fe": [3.19, -3.19, 3.14, -3.14], "S1": [0.08, -0.08], "S3": [0.17, -0.17, 0.06, -0.06]}, "list_of_orders": [{"order": "the ground state's order (spins opposed in 1/4 of the Fe–Fe pairs at 2.60 Å, 1/4 at 8.14 Å and 3/4 at 8.29 Å)", "energy_meV_per_magnetic_atom": -5.8}, {"order": "spins opposed in 1/4 of the Fe–Fe pairs at 2.60 Å, 1/4 at 8.14 Å and 1/4 at 8.29 Å", "energy_meV_per_magnetic_atom": -5.0}, {"order": "spins opposed in none of the Fe–Fe pairs at 2.60 Å, all at 8.14 Å and none at 8.29 Å", "energy_meV_per_magnetic_atom": -4.0}, {"order": "spins opposed in none of the Fe–Fe pairs at 2.60 Å, none at 8.14 Å and all at 8.29 Å", "energy_meV_per_magnetic_atom": -3.2}, {"order": "parallel spins", "energy_meV_per_magnetic_atom": 0}, {"order": "spins opposed in all of the Fe–Fe pairs at 2.60 Å, all at 8.14 Å and all at 8.29 Å", "energy_meV_per_magnetic_atom": 184}]}, "ground_state": {"method": "r²SCAN", "program": "dft", "energy_above_hull_meV_per_atom": 11}, "notes_on_the_results": {"notes": ["By their coarse meshes of k-points, the list's energies can be several meV off.", "Spins are opposed in 1/4 of the Fe–Fe pairs at 2.60 Å.", "This is the lowest state found from 12 collinear starts. The list's distances and energies, per Fe, are from rougher runs with fewer k-points, on the structure to which parallel spins first relaxed. With the two compared states relaxed and with the full k-points, this state lies 27 meV per Fe below parallel spins. The list leaves out further states, from −1.0 up.", "Parallel spins gain 13.1 meV per Fe by a distortion that changes the crystal's symmetry, to which an opposed order led, and the comparison allows for that.", "In its magnetic order, a distortion strains the crystal by up to 0.6% and shifts atoms by up to 0.08 Å, which is averaged out in the structure that is given. Before that averaging, half of Fe has 4 S (1 at 2.27, 2 at 2.31 and 1 at 2.35 Å) and half has 4 S (1 at 2.28 and 3 at 2.35 Å)."]}}